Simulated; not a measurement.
{"formula": "Ca3Pd2In2", "space_group": "Pbcm", "property": "electric field gradients and quadrupole couplings", "method": {"name": "r²SCAN", "program": "our DFT code", "known_error": "In our tests on 74 crystals, 83 quadrupole couplings of various elements lay typically 10% from the measured ones, and within 25% four times in five, though small ones can be far off."}, "notes": ["The gradients are for atoms at rest. Vzz is the tensor's principal value of largest size. A coupling is the size of eQVzz/h, for the isotope's tabulated quadrupole moment Q (Stone, IAEA, INDC(NDS)-0833, 2021). A site's number counts its element's sites in the structure's order.", "Spin–orbit coupling is left out, which can move the gradients at and beside In. In our tests it moved some heavy elements' by next to nothing, and Bi's in Bi₂Se₃ by over half.", "The gradient at Pd is what is left of large parts that cancel. In our repeats of gradients over 0.3 × 10²¹ V/m² that passed our other checks, our DFT code's and VASP's sizes differed by over a quarter at 3 of 36 sites of Pd and 12 of 55 of Pt."], "caution": "Some of these results are doubtful; see the notes after them.", "structure": {"cell": {"a": 5.947, "b": 8.214, "c": 14.381}, "sites": [["Ca", "4d", 0.1257, 0.2467, 0.25], ["Ca", "8e", 0.3471, 0.6029, 0.095], ["Pd", "8e", 0.1332, 0.5388, 0.5922], ["In", "4c", 0.1491, 0.25, 0], ["In", "4d", 0.371, 0.8996, 0.25]], "relaxed_in": "r²SCAN", "starting_structure": "a guess, made by putting other elements into another crystal's structure, and relaxing or resizing it with learned potentials"}, "values": {"sites": {"Ca1": {"Vzz_1e21_V_per_m2": 1.59, "asymmetry": 0.8, "isotope": "43Ca", "quadrupole_coupling_size_MHz": 1.57, "highest_NQR_line_MHz": 0.313}, "Ca2": {"Vzz_1e21_V_per_m2": 2.01, "asymmetry": 1.0, "isotope": "43Ca", "quadrupole_coupling_size_MHz": 1.98, "highest_NQR_line_MHz": 0.379}, "Pd": {"Vzz_1e21_V_per_m2": 9.79, "asymmetry": 0.69, "isotope": "105Pd", "quadrupole_coupling_size_MHz": 156, "highest_NQR_line_MHz": 43.5}, "In1": {"Vzz_1e21_V_per_m2": -6.61, "asymmetry": 0.52, "Vzz_axis": "at 19° to its shortest bond (to Pd)", "isotope": "115In", "quadrupole_coupling_size_MHz": 123, "highest_NQR_line_MHz": 20.1}, "In2": {"Vzz_1e21_V_per_m2": 13.4, "asymmetry": 0.27, "Vzz_axis": "at 86° to its shortest bond (to Pd)", "isotope": "115In", "quadrupole_coupling_size_MHz": 251, "highest_NQR_line_MHz": 41.6}}}, "ground_state": {"method": "r²SCAN", "program": "our DFT code", "energy_above_hull_meV_per_atom": 0, "magnetic_order": "none"}, "notes_on_the_results": {"notes": ["By Löwdin's projections, In1's p orbital along the axis of Vzz holds 0.83 electrons, and the two across it 0.86 each on average; In2's p orbital along the axis of Vzz holds 0.81 electrons, and the two across it 0.94 each on average. These counts move charge from anions to cations, so they compare only between sites with like neighbours, and to about 0.03 electron. In our tests an imbalance of under 0.2 electron followed the gradient poorly.", "At Ca1, Ca2 and Pd, a coarser mesh of k-points may change the gradient by up to a quarter, or by 0.04 × 10²¹ V/m² where it is small.", "Where the asymmetry is near 1, Vzz's sign and axis say little."]}, "run_times": {"this_property": ["Our DFT code, r²SCAN single point with electric field gradients, 2 runs (28 atoms): 11 s (105 k-points) and 15 s (140 k-points) on 16 vCPUs (AMD EPYC).", "Our DFT code, r²SCAN single point (28 atoms, 126 k-points): 73 s on 16 vCPUs (Intel Xeon).", "Together these used 26 vCPU-minutes."]}}